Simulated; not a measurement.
{"conductor": "Mo (bcc)", "boundary": "Σ9 (114)[1-10] symmetric tilt boundary", "disorientation_deg": 38.9, "guest": "Si", "series": ["The resistance that guests add to the Σ9 (114)[1-10] symmetric tilt boundary of Mo (bcc)", "The resistance that Si adds to conductors' grain boundaries"], "method": "Landauer transmission at zero bias between two semi-infinite perfect crystals, from plane-wave PAW DFT in our DFT code, in r²SCAN, PBEsol and LAK (the meta-GGA of Lebeda, Aschebrock and Kümmel), all on one structure. The junction's potential comes from a slab of 66 atoms, with about 15 Å or more of each crystal, k-points that span 38 Å or more, a Gaussian smearing of 0.1 eV and no search for lower electronic states. The program then solved that slab again with Fermi–Dirac occupations at 300 K, on k-points that it chose for an error of 1% in the resistance (392 inequivalent ones in r²SCAN, where the table of runs counts the first run's). Each crystal's potential comes from a bulk run of its own. The plane waves fade out smoothly around 450 eV in r²SCAN, 300 eV in PBEsol and 570 eV in LAK. The conductance per area, G, is averaged over the electrons' energies at 300 K, with the atoms at rest, and is summed over 1,191 inequivalent k-points in r²SCAN, which the program refined. With G₁ and G₂ the perfect crystals' ballistic conductances, the specific resistance is 1/G − (1/G₁ + 1/G₂)/2, a formula that takes the arriving electrons' directions to be randomised. 1 fΩ m² is 10⁻¹⁵ Ω m². Those sizes and methods are of the cell with 4.75 guests per nm². The clean boundary has the same cutoffs, in its own repeat.", "structure_found_by": "The clean boundary is flat, ordered and at 0 K. 4,079 trials on interatomic potentials, ranked by the learned potential PET-MAD, proposed its forms. r²SCAN relaxed the best in a periodic bicrystal, whose boundaries are about 14 Å apart, and this is the lowest that ended soundly, or the simplest that ties with it. It was then set between two perfect crystals at r²SCAN's lattice, which were held at the offset of that bicrystal's grains, and r²SCAN relaxed the 20 Å between them again, in a slab with about 7 Å or more of each. At 1.19 guests per nm², a learned potential proposed the guest's sites, r²SCAN relaxed 8 of them, and the lowest sound one was taken. Each denser cell starts from that site in a smaller repeat, with no new search, so it needn't be the lowest form at its coverage, and whether it would form wasn't calculated. Every cell was relaxed as a bicrystal with guests at one of its two boundaries, whose grains could part and slide, and then between perfect crystals as the clean one was. The guests are an ordered array, and not a random one. The dilute guest had no moment over 0.1 μB, so no cell has spin.", "tests": "On 15 ordered grain boundaries in 11 conductors, 25 Å of each crystal in the slab changed the resistance by at most 0.5%. Relaxing a region about 10 Å thicker around each of those boundaries changed its resistance by at most 2%. As a second code, SIESTA with TBtrans repeated 200 of our smaller ordered boundaries in PBEsol, on the same structures and by the same formula. Of those, 95 had a guest, and 183 were drawn at random. It gave no result on 2 more. Our DFT code's whole resistance differed from SIESTA's by a median 1.3%, and by at most 20%. In seven null tests, in which the guest was the host's own atom in a shaken supercell, the resistance came within 1.5% of the clean boundary's, and our margin for a real change is twice that. Without the refined run, what the guests add in the main method moved by a median 0.2% of the clean boundary's resistance, and by at most 3%, in 51 cells of 19 cases. A null test at copper's coherent twin was then 3.6% off, so without that run the margin is 7% at a boundary that reflects under a tenth.", "lab_check": "We found no usable measurement of what a known amount of an impurity adds to a boundary's resistance. On elemental metals' clean boundaries this method missed its lab check, as in earlier studies, since real polycrystals resisted up to several times as much.", "the_dilute_site": {"about": "In r²SCAN, PBEsol and RPBE, on r²SCAN's structures, scaled to each method's lattice, at a fixed length and at 0 K. A negative energy favours the boundary over the guest's lowest site in the bulk. In 20 tests, twice the area moved such an energy by about 0.04 eV on average (3 to 6% of the mean size), and by 0.2 eV at most. The lab check above isn't of these energies.", "sort": "in place of Mo", "distance_from_the_boundary's_plane_A": 0.1, "segregation_energy_eV": {"r²SCAN": -1.32, "PBEsol": -1.2, "RPBE": -1.18}}, "by_coverage": [{"guests_per_nm2": 1.19, "guests'_spacing_along_their_rows_and_between_those_A": [8.9, 9.4], "results": {"r²SCAN": {"specific_resistance_fOhm_m2": 0.854, "conductance_per_fOhm_m2": 0.5996, "perfect_crystal's_ballistic_conductance_per_fOhm_m2": 1.23, "percent_of_channels_reflected": 51.2, "program's_estimate_of_the_k_sum's_error_in_the_conductance_percent": 0.7}, "PBEsol": {"specific_resistance_fOhm_m2": 0.813, "conductance_per_fOhm_m2": 0.6249, "perfect_crystal's_ballistic_conductance_per_fOhm_m2": 1.27, "percent_of_channels_reflected": 50.8, "program's_estimate_of_the_k_sum's_error_in_the_conductance_percent": 0.7}, "LAK": {"specific_resistance_fOhm_m2": 0.911, "conductance_per_fOhm_m2": 0.57, "perfect_crystal's_ballistic_conductance_per_fOhm_m2": 1.19, "percent_of_channels_reflected": 51.9, "program's_estimate_of_the_k_sum's_error_in_the_conductance_percent": 0.8}}, "clean_boundary's_specific_resistance_fOhm_m2": {"r²SCAN": 0.891, "PBEsol": 0.841, "LAK": 0.956}, "added_resistance_fOhm_m2": {"r²SCAN": -0.036, "PBEsol": -0.028, "LAK": -0.046}, "added_as_percent_of_the_clean": {"r²SCAN": -4, "PBEsol": -3, "LAK": -5}, "agreement": "All 3 methods with a value have it lower the resistance, by 3% to 5%.", "in_r²SCAN": {"guest's_neighbours_within_1.25_times_its_shortest_bonds_A": {"Mo": [2.54, 2.55, 2.59, 2.63, 2.63, 2.63, 2.63, 2.86, 2.87, 2.96, 2.96]}, "widening_over_the_clean_boundary_A": -0.06, "grains'_slide_from_the_start_A": 0.13, "largest_change_in_a_distance_under_3.5_A_from_the_start_A": 0.28, "guest's_Bader_charge_e": -0.72}}, {"guests_per_nm2": 2.37, "guests'_spacing_along_their_rows_and_between_those_A": [5.2, 8.1], "doubts": ["Some of these results are doubtful; see the notes after them."], "results": {"r²SCAN": {"specific_resistance_fOhm_m2": 0.858, "conductance_per_fOhm_m2": 0.598, "perfect_crystal's_ballistic_conductance_per_fOhm_m2": 1.23, "percent_of_channels_reflected": 51.3, "program's_estimate_of_the_k_sum's_error_in_the_conductance_percent": 0.8}, "PBEsol": {"specific_resistance_fOhm_m2": 0.829, "conductance_per_fOhm_m2": 0.6183, "perfect_crystal's_ballistic_conductance_per_fOhm_m2": 1.27, "percent_of_channels_reflected": 51.2, "program's_estimate_of_the_k_sum's_error_in_the_conductance_percent": 0.8}, "LAK": {"specific_resistance_fOhm_m2": 0.903, "conductance_per_fOhm_m2": 0.5724, "perfect_crystal's_ballistic_conductance_per_fOhm_m2": 1.18, "percent_of_channels_reflected": 51.7, "program's_estimate_of_the_k_sum's_error_in_the_conductance_percent": 0.8}}, "clean_boundary's_specific_resistance_fOhm_m2": {"r²SCAN": 0.891, "PBEsol": 0.841, "LAK": 0.956}, "added_resistance_fOhm_m2": {"r²SCAN": -0.032, "PBEsol": -0.012, "LAK": -0.053}, "added_as_percent_of_the_clean": {"r²SCAN": -4, "PBEsol": -1, "LAK": -6}, "agreement": "The change is within our margin of 3% in some of the methods.", "in_r²SCAN": {"guest's_neighbours_within_1.25_times_its_shortest_bonds_A": {"Mo": [2.54, 2.54, 2.61, 2.62, 2.62, 2.62, 2.62, 2.83, 2.83, 2.99, 3.02]}, "widening_over_the_clean_boundary_A": -0.13, "grains'_slide_from_the_start_A": 0.12, "largest_change_in_a_distance_under_3.5_A_from_the_start_A": 0.36, "guest's_Bader_charge_e": -0.71}, "notes_on_the_results": {"doubts": ["In LAK: the program didn't reach its target for the k-points."]}}, {"guests_per_nm2": 4.75, "guests'_spacing_along_their_rows_and_between_those_A": [4.5, 4.7], "results": {"r²SCAN": {"specific_resistance_fOhm_m2": 1.33, "conductance_per_fOhm_m2": 0.4674, "perfect_crystal's_ballistic_conductance_per_fOhm_m2": 1.23, "percent_of_channels_reflected": 62.0, "program's_estimate_of_the_k_sum's_error_in_the_conductance_percent": 0.8}, "PBEsol": {"specific_resistance_fOhm_m2": 1.25, "conductance_per_fOhm_m2": 0.4899, "perfect_crystal's_ballistic_conductance_per_fOhm_m2": 1.27, "percent_of_channels_reflected": 61.4, "program's_estimate_of_the_k_sum's_error_in_the_conductance_percent": 0.8}, "LAK": {"specific_resistance_fOhm_m2": 1.42, "conductance_per_fOhm_m2": 0.4425, "perfect_crystal's_ballistic_conductance_per_fOhm_m2": 1.19, "percent_of_channels_reflected": 62.7, "program's_estimate_of_the_k_sum's_error_in_the_conductance_percent": 0.7}}, "clean_boundary's_specific_resistance_fOhm_m2": {"r²SCAN": 0.891, "PBEsol": 0.841, "LAK": 0.956}, "added_resistance_fOhm_m2": {"r²SCAN": 0.435, "PBEsol": 0.412, "LAK": 0.46}, "added_as_percent_of_the_clean": {"r²SCAN": 49, "PBEsol": 49, "LAK": 48}, "agreement": "All 3 methods with a value have it raise the resistance, by 48% to 49%.", "in_r²SCAN": {"guest's_neighbours_within_1.25_times_its_shortest_bonds_A": {"Mo": [2.52, 2.52, 2.61, 2.61, 2.61, 2.61, 2.62, 2.78, 2.78, 3.06, 3.06]}, "widening_over_the_clean_boundary_A": -0.25, "grains'_slide_from_the_start_A": 0.11, "largest_change_in_a_distance_under_3.5_A_from_the_start_A": 0.19, "guest's_Bader_charge_e": -0.67}}], "the_boundary": {"about": "In r²SCAN, for the clean boundary in the periodic bicrystal. A bond joins atoms within 3.8 Å. An atom is disturbed if its neighbours lie, as a root mean square, over a tenth of the shortest bond from their places in either grain.", "lattice_constants_A": [3.151, 3.151, 3.151], "energy_J_m2": 2.092, "excess_volume_A3_per_A2": 0.28, "repeat's_area_A2": 21.1, "the_boundary's_plane_is": "no mirror or glide plane", "disturbed_atoms_per_nm2": 28.5, "net_bonds_missing_per_nm2": 14.2, "shortest_distances_A": {"bicrystal": {"Mo–Mo": 2.55}, "bulk": {"Mo–Mo": 2.73}}}, "structure_at_4.75_guests_per_nm2": {"guest's_place_among_the_atoms_between_counted_from_0": 12, "repeat_in_the_plane_A": [[4.4559, 0.0, 0.0], [-2.2279, 4.7262, 0.0]], "lower_crystal": {"fills_the_heights_below_A": 3.949, "vectors_A": [[-4.4559, 0.0, 0.0], [-2.2279, -4.7262, 0.0], [2.2279, 2.1005, 0.7426]], "atoms_A": [["Mo", -1.115, 3.723, 6.548]]}, "atoms_between_A": [["Mo", 3.341, 2.142, 4.316], ["Mo", 1.113, 4.237, 5.059], ["Mo", 1.113, 1.608, 5.804], ["Mo", -1.115, 3.709, 6.536], ["Mo", 3.341, 1.079, 7.298], ["Mo", 1.113, 3.184, 8.039], ["Mo", 1.113, 0.563, 8.783], ["Mo", -1.115, 2.679, 9.488], ["Mo", 3.341, 0.011, 10.266], ["Mo", 1.113, 2.143, 10.997], ["Mo", -1.115, 4.211, 11.751], ["Mo", 3.34, 1.631, 12.329], ["Si", 1.112, 1.189, 13.607], ["Mo", 1.112, 3.812, 13.607], ["Mo", 3.34, 1.63, 14.885], ["Mo", -1.115, 4.211, 15.462], ["Mo", 1.112, 2.142, 16.217], ["Mo", 3.34, 0.011, 16.948], ["Mo", -1.116, 2.678, 17.726], ["Mo", 1.112, 0.562, 18.431], ["Mo", 1.112, 3.183, 19.175], ["Mo", 3.34, 1.078, 19.916], ["Mo", -1.116, 3.708, 20.678], ["Mo", 1.112, 1.607, 21.41], ["Mo", 1.112, 4.236, 22.155], ["Mo", 3.34, 2.14, 22.898]], "upper_crystal": {"fills_the_heights_above_A": 23.265, "vectors_A": [[4.4559, 0.0, 0.0], [2.2279, 4.7262, 0.0], [-2.2279, -2.1005, 0.7426]], "atoms_A": [["Mo", 3.34, 1.095, 19.923]]}}, "run_times": ["r²SCAN relaxation between two leads, in our DFT code, 2 runs (44 atoms): 58 to 60 s each on 16 vCPUs (AMD EPYC).", "r²SCAN relaxation of a bicrystal and its third vector, in our DFT code, 2 runs (144 atoms): 19 to 22 s each on one H200.", "r²SCAN relaxation between two leads, in our DFT code, 2 runs (88 to 176 atoms): 17 to 30 s each on one H200.", "r²SCAN transmission in our DFT code, 2 runs (132 to 264 atoms): 353 to 3,086 s each on one H200.", "PBEsol transmission in our DFT code, 3 runs (66 to 264 atoms): 134 to 1,089 s each on one H200.", "LAK transmission in our DFT code, 2 runs (132 to 264 atoms): 307 to 7,070 s each on one H200.", "r²SCAN transmission in our DFT code, 2 runs (66 atoms): 4,956 to 7,347 s each on 32 vCPUs (AMD EPYC).", "PBEsol transmission in our DFT code, 2 runs (66 atoms): 626 to 1,142 s each on 32 vCPUs (AMD EPYC).", "LAK transmission in our DFT code, 2 runs (66 atoms): 8,804 to 20,766 s each on 32 vCPUs (AMD EPYC).", "r²SCAN relaxation of a bicrystal and its third vector, in our DFT code, 4 runs (36 to 72 atoms): 40 to 102 s each on 16 vCPUs (AMD EPYC)."]}